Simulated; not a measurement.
{"formula": "Ti5MoZn4", "space_group": "P4/mmm", "property": "relaxed structure and formation energy", "method": {"name": "r²SCAN", "program": "dft", "known_error": "On alloys and other crystals with few anions or none in our tests, it missed measured formation enthalpies by 0.05 eV per atom and volumes by 1.5% on average. Its competing phases and elements may have used one too. Put on one zero, their energies agreed within 0.13 meV per atom in nine of ten, but about one magnetic run in fifty ended in another state."}, "notes": ["A learned potential took the relaxation's first steps, and DFT finished it. No distortion of lower symmetry was looked for, except any that an order of spins or orbitals brings, so the crystal may be unstable against one.", "The hull is built from a list of measured and predicted phases of these elements, in the same method. Most of those were relaxed by a learned potential and then loosely by DFT, which in a few left the potential's cell as it was.", "In our tests the cohesive energies of 22 transition metals missed by 0.4 eV per atom on average, and a compound carries its elements' errors in proportion.", "The states at the Fermi level are averaged over about 0.1 eV.", "A label such as Ti1 counts that element's sites, in the structure's order.", "The formation energy is relative to ω-Ti (lower in r²SCAN than its usual form), bcc Mo and hcp Zn.", "Our list of phases has no other structure of this formula, so none was compared."], "caution": "Some of these results are doubtful; see the notes after them.", "structure": {"cell": {"a": 3.185, "c": 15.328}, "sites": [["Ti", "1a", 0, 0, 0], ["Ti", "2g", 0, 0, 0.1994], ["Ti", "2g", 0, 0, 0.4042], ["Mo", "1d", 0.5, 0.5, 0.5], ["Zn", "2h", 0.5, 0.5, 0.0992], ["Zn", "2h", 0.5, 0.5, 0.3017]], "relaxed_in": "r²SCAN", "before_relaxation": {"source": "a calculated one from the Alexandria database", "space_group": "P4/mmm", "cell": {"a": 3.207, "c": 15.29}, "sites": [["Ti", "1a", 0, 0, 0], ["Ti", "2g", 0, 0, 0.2], ["Ti", "2g", 0, 0, 0.4049], ["Mo", "1d", 0.5, 0.5, 0.5], ["Zn", "2h", 0.5, 0.5, 0.0996], ["Zn", "2h", 0.5, 0.5, 0.3001]]}}, "values": {"formation_energy_eV_per_atom": -0.224, "energy_above_hull_meV_per_atom": 19, "cohesive_energy_eV_per_atom": 3.72, "band_gap_eV": 0.0, "states_at_fermi_level_per_eV_per_atom": 0.55, "unenhanced_sommerfeld_coefficient_mJ_per_K2_per_mol_of_atoms": 1.3, "density_g_per_cm3": 6.37, "volume_Å3_per_atom": 15.55, "magnetic_order": "antiferromagnetic", "kind_of_order_is_decided_in_this_method": true, "net_moment_μB_per_formula_unit": 0.0, "dimensions_of_bonding": 3, "is_polar": false, "nearest_neighbours_Å": {"Ti–Mo": 2.69, "Ti–Zn": 2.72}, "neighbours": {"Ti1": "8 Zn at 2.72 Å and 6 Ti (2 at 3.06 and 4 at 3.18 Å)", "Ti2": "8 Zn (4 at 2.73 and 4 at 2.74 Å) and 6 Ti (1 at 3.06, 1 at 3.14 and 4 at 3.18 Å)", "Ti3": "4 Mo at 2.69 Å, 4 Zn at 2.75 Å and 6 Ti (1 at 2.94, 1 at 3.14 and 4 at 3.18 Å)", "Mo": "8 Ti at 2.69 Å, 2 Zn at 3.04 Å and 4 Mo at 3.18 Å", "Zn1": "8 Ti (4 at 2.72 and 4 at 2.73 Å) and 6 Zn (1 at 3.04, 1 at 3.10 and 4 at 3.18 Å)", "Zn2": "8 Ti (4 at 2.74 and 4 at 2.75 Å), 1 Mo at 3.04 Å and 5 Zn (1 at 3.10 and 4 at 3.18 Å)"}, "lowest_mixture_of_other_formulas": [{"formula": "TiZn", "space_group": "P4/mmm", "share_of_atoms": 0.6, "formation_energy_eV_per_atom": -0.263, "structure_is_by_analogy": true}, {"formula": "Ti2MoZn", "space_group": "P4/mmm", "share_of_atoms": 0.4, "formation_energy_eV_per_atom": -0.214, "structure_is_from": "OQMD"}], "energy_above_that_mixture_meV_per_atom": 19}, "notes_on_the_results": {"notes": ["The relaxed crystal is itself among the listed phases, one from Alexandria.", "Only some starts reach its moments, and DFT often gives such a metal moments that the real one lacks, so this one's may not be real.", "In its magnetic order, a distortion strains the crystal by up to 0.7%, which is averaged out in the structure that is given."]}, "run_times": {"relaxation_and_ground_state": ["The learned potential PET-MAD, first guess at the structure, which DFT may not use (10 atoms): 13 s on 4 vCPUs (AMD EPYC).", "r²SCAN single point, 19 runs: from 11 s (10 atoms, 50 k-points, spin-polarised) to 98 s (20 atoms, 128 k-points, spin-polarised, light settings) on 4 vCPUs, summing to 11 min.", "r²SCAN single point (20 atoms, 288 k-points, spin-polarised): 4 s on one H100 GPU.", "r²SCAN relaxation (10 atoms, 256 k-points, 4 steps): 13 s on 16 vCPUs (Intel Xeon).", "r²SCAN relaxation, 2 runs (20 atoms, spin-polarised, 5 steps): 5 s (288 k-points) and 11 s (120 k-points) on one H100 GPU.", "r²SCAN relaxation, 2 runs (10 atoms, 256 k-points, spin-polarised): 26 s (4 steps) and 31 s (6 steps) on 4 vCPUs (AMD EPYC 9R45).", "r²SCAN single point with band energies (20 atoms, 288 k-points, bands at 167 k-points, spin-polarised): 44 s on 16 vCPUs (AMD EPYC).", "Together these used 62 vCPU-minutes and 20 s of an H100."]}}